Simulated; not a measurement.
{"formula": "CoPd2Se2", "space_group": "Ibam", "property": "plasma frequency and Fermi velocity", "method": {"name": "r²SCAN", "program": "The DFT code and BoltzTraP2 26.3.1", "known_error": "In our tests on 28 metals, its plasma frequencies missed the measured ones by 13% in the median and were mostly too high, most of all in the magnets Fe and FeSn, at 1.7 and 2.6 times the measured."}, "notes": ["BoltzTraP2 interpolated the bands from 8247 irreducible k-points. The sums over the Fermi surface are at 300 K, without spin–orbit coupling, averaged over magnetic domains. The plasma frequency is Drude's, unscreened. All electrons are taken to have one mean free path λ, which isn't calculated. Correlations that make electrons heavier are left out.", "These are the figures of the magnetic order that is given, and can change much with that order.", "The remaining notes are on the crystal's structure and ground state.", "r²SCAN can give a metal moments that are too large, or that the real one lacks, and can choose the wrong order.", "r²SCAN puts the magnetic metals Cr, Fe and Co too low in energy beside many of their compounds, so this crystal's energy above the hull may be too high."], "caution": "The crystal's structure or ground state is in some doubt; see the notes after the results.", "values": {"plasma_frequency_eV": 2.21, "rms_fermi_velocity_1e5_m_per_s": 2.53, "resistivity_times_mean_free_path_1e-16_ohm_m2": 28.3, "lowest_plasma_frequency_eV": 2.01, "highest_plasma_frequency_eV": 2.55, "resistivity_times_mean_free_path_along_best_axis_1e-16_ohm_m2": 24.9, "resistivity_times_mean_free_path_along_worst_axis_1e-16_ohm_m2": 30.9}, "structure": {"cell": {"a": 6.036, "b": 10.611, "c": 5}, "sites": [["Co", "4a", 0, 0, 0.25], ["Pd", "8j", 0.122, 0.3868, 0], ["Se", "8j", 0.2122, 0.141, 0]], "relaxed_in": "r²SCAN", "starting_structure": "a calculated one from the Materials Project"}, "ground_state": {"method": "r²SCAN", "program": "dft", "energy_above_hull_meV_per_atom": 62, "magnetic_order": "antiferromagnetic"}, "notes_on_the_results": {"notes": ["The plasma frequency is 2.55 eV along b, 2.02 along a and 2.01 along c, with a root mean square of 2.21. On their own k-mesh, these sums have 0.46 states per eV and atom at the Fermi level.", "The resistivity times λ is 24.9 × 10⁻¹⁶ Ω m² along b, 29.8 along c and 30.9 along a, with a harmonic mean of 28.3.", "The remaining notes are on the crystal's structure and ground state.", "A non-collinear magnetic order, of which none was calculated, is likely to be lower.", "In its magnetic order, a distortion shifts atoms by up to 0.01 Å, which is averaged out in the structure that is given."]}, "run_times": {"this_property": ["r²SCAN single point with band energies, 40 runs (20 atoms, 300 k-points, spin-polarised): from 92 s (bands at 127 k-points) to 2.8 min (bands at 359 k-points) on 16 vCPUs (AMD EPYC), summing to 95 min.", "BoltzTraP2, band interpolation and Boltzmann transport, 4 runs (20 atoms, 16 bands): from 4 s (127 irreducible k-points) to 35 s (2,862 irreducible k-points) on 4 vCPUs (Intel Xeon), summing to 50 s.", "BoltzTraP2, band interpolation and Boltzmann transport (20 atoms, 16 bands, 8,247 irreducible k-points): 2.6 min on 32 vCPUs (AMD EPYC).", "Together these used 27 vCPU-hours."]}}